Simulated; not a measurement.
{"formula": "K6Pb2O5", "space_group": "P-1", "property": "lattice thermal conductivity", "of": {"temperature_K": 300}, "method": {"name": "the phonons' Boltzmann equation with three-phonon, four-phonon and isotope scattering, and wave-like tunnelling between branches, on forces from r²SCAN", "program": "The DFT code, phono3py 4.13 and FourPhonon 1.3, with our own scripts for the force constants", "known_error": "In our test of r²SCAN near 300 K on 7 crystals with such strongly damped phonons, it was typically a factor of 1.4 from the measured value, and mostly too low."}, "notes": ["The crystal is taken as perfectly ordered, and any mixing of its elements on one kind of site, as in a solid solution, would usually lower the conductivity, and greatly if their masses differ widely.", "The conductivity is a mean over directions, for the perfect lattice as it is at 0 K, whether or not that survives to this temperature.", "The force constants were fitted to the forces in 142 randomly displaced supercells, with Born charges found by perturbation theory with r²SCAN.", "The strongest bonds set the cubic forces' share, which says little of a loosely held atom.", "The carriers' medians are weighted by the heat that each mode carries, and that of the free path needn't be the product of the other two. These medians follow whichever modes still carry the heat, so more scattering can raise them.", "Branches are counted from the lowest at each wavevector.", "The phonons' mesh has 245 wavevectors, and a listed mode's share of the heat is that of all its equivalent wavevectors together. The modes nearest Γ also stand for the longer waves that the mesh misses, so their shares, and those of the lowest frequencies, depend on the mesh.", "Tunnelling between branches is in the conductivity, and is left out of the shares of the heat and of the medians.", "An element's sites are numbered in the order in which the structure lists them.", "Wavevectors q are in the reciprocal axes of the conventional cell.", "The vibrations are calculated without spin–orbit coupling, which can shift them with such heavy atoms.", "The remaining notes are on the crystal's structure and ground state.", "The gap in r²SCAN is typically 20 to 30% too narrow, by our tests."], "caution": "Some of these results are doubtful; see the notes after them.", "values": {"conductivity_W_per_m_K": 1.0, "conductivity_by_axis_W_per_m_K": {"a": 0.92, "b": 1.1, "c": 1.0}, "principal_conductivities_W_per_m_K": [0.85, 1.0, 1.2], "isotopically_pure_conductivity_W_per_m_K": 1.0, "conductivity_in_100_nm_grains_W_per_m_K": 0.81, "conductivity_by_axis_within_one_100_nm_grain_W_per_m_K": {"a": 0.72, "b": 0.85, "c": 0.83}, "frequency_below_which_heat_is_carried_in_100_nm_grains_cm-1": {"50%": 31, "90%": 136}, "percent_of_heat_by_the_lowest_three_branches_in_100_nm_grains": 66, "lattice_thermal_diffusivity_mm2_per_s": 0.62, "isochoric_heat_capacity_MJ_per_m3_K": 1.66, "heat_carriers": {"median_free_path_nm": 27, "median_speed_km_per_s": 1.7, "median_lifetime_ps": 13, "percent_of_heat_capacity_that_carries_half_the_heat": 0.46}, "frequency_below_which_heat_is_carried_cm-1": {"50%": 26, "90%": 92}, "percent_of_heat_by_frequency_cm-1": {"0 to 20": 30, "20 to 40": 46, "40 to 60": 10, "60 to 80": 3, "80 to 100": 2, "100 to 120": 1, "120 to 140": 1, "140 to 160": 1, "160 to 180": 1, "180 to 200": 0, "over 200": 5}, "percent_of_heat_by_branch": {"1": 24, "2": 27, "3": 24, "4": 4, "5": 4, "6": 1, "7 to 78": 17}, "modes_that_carry_the_most_heat": [{"branch": 3, "at": "q = (0, 1/7, 0)", "equivalent_wavevectors": 2, "frequency_cm-1": 21, "speed_km_per_s": 3.1, "lifetime_ps": 30, "percent_of_heat": 3.8}, {"branch": 3, "at": "q = (0, 0, 1/5)", "equivalent_wavevectors": 2, "frequency_cm-1": 18, "speed_km_per_s": 3.2, "lifetime_ps": 36, "percent_of_heat": 3.7}, {"branch": 2, "at": "q = (0, 1/7, 0)", "equivalent_wavevectors": 2, "frequency_cm-1": 13, "speed_km_per_s": 2.0, "lifetime_ps": 59, "percent_of_heat": 3.1}, {"branch": 3, "at": "q = (1/7, 0, 0)", "equivalent_wavevectors": 2, "frequency_cm-1": 22, "speed_km_per_s": 2.9, "lifetime_ps": 23, "percent_of_heat": 2.9}, {"branch": 2, "at": "q = (0, 0, 1/5)", "equivalent_wavevectors": 2, "frequency_cm-1": 12, "speed_km_per_s": 2.2, "lifetime_ps": 54, "percent_of_heat": 2.6}, {"branch": 3, "at": "q = (0, 1/7, 1/5)", "equivalent_wavevectors": 2, "frequency_cm-1": 26, "speed_km_per_s": 3.2, "lifetime_ps": 20, "percent_of_heat": 2.3}, {"branch": 2, "at": "q = (1/7, 0, 1/5)", "equivalent_wavevectors": 2, "frequency_cm-1": 17, "speed_km_per_s": 1.9, "lifetime_ps": 46, "percent_of_heat": 2.1}, {"branch": 1, "at": "q = (1/7, 0, 1/5)", "equivalent_wavevectors": 2, "frequency_cm-1": 15, "speed_km_per_s": 1.6, "lifetime_ps": 52, "percent_of_heat": 1.8}], "heat_capacity_weighted_anharmonic_linewidth_percent_of_frequency": 4.5, "cubic_forces_at_classical_thermal_displacements_percent_of_harmonic": 25, "four_phonon_percent_of_heat_carrying_phonons_scattering": 8, "tunnelling_percent_of_conductivity": 22}, "structure": {"cell": {"a": 6.408, "b": 7.6, "c": 12.455, "alpha": 78.82, "beta": 84.11, "gamma": 87.73}, "sites": [["K", "2i", 0.0678, 0.3928, 0.1349], ["K", "2i", 0.0906, 0.8672, 0.1246], ["K", "2i", 0.185, 0.0507, 0.3771], ["K", "2i", 0.1958, 0.5122, 0.378], ["K", "2i", 0.2771, 0.7005, 0.6254], ["K", "2i", 0.4198, 0.407, 0.8835], ["Pb", "2i", 0.2569, 0.2103, 0.6363], ["Pb", "2i", 0.4116, 0.8704, 0.8543], ["O", "2i", 0.0147, 0.242, 0.5265], ["O", "2i", 0.1173, 0.3827, 0.743], ["O", "2i", 0.1467, 0.9483, 0.7446], ["O", "2i", 0.245, 0.6735, 0.9777], ["O", "2i", 0.4212, 0.3067, 0.2422]], "relaxed_in": "r²SCAN", "starting_structure": "a calculated one from the Materials Project"}, "ground_state": {"method": "r²SCAN", "program": "dft", "energy_above_hull_meV_per_atom": 0, "magnetic_order": "none"}, "notes_on_the_results": {"notes": ["The direction of the lowest principal value lies 27° from a.", "The conductivity would be 7% higher without four-phonon scattering, and unchanged in the relaxation-time approximation.", "Our own correction for the longest sound waves, which phono3py's mesh samples poorly, gives 14% of the conductivity.", "The grains' walls are taken to scatter every phonon. The conductivity in grains includes 0.23 W/(m K) of tunnelling, which was calculated again with the walls' scattering added to the modes' widths. The values by axis within one grain include tunnelling.", "Tunnelling isn't calculated again for the mean values without four-phonon scattering and with one isotope of each element, but is held at 0.23 W/(m K).", "By the fitted force constants, the lowest optical mode at Γ is 41 cm⁻¹, moving the atoms mostly along a, with 65% of its kinetic energy on Pb (36% on Pb1 and 29% on Pb2) and 25% on K; and the lowest mode of the waves that double the cell, at q = (0, 0, 1/2), is 23 cm⁻¹, with 62% of its kinetic energy on Pb (43% on Pb1 and 19% on Pb2), 27% on K and 10% on O. Under 40 cm⁻¹ the fit can be off by tens of cm⁻¹, and can hide a weak instability. A mode can be low because its atoms are heavy, so these shares needn't show which atom is held most loosely.", "At 300 K its phonons are strongly damped. Heat then also shifts their frequencies, which is left out, and can change the value by a third or more.", "A separate calculation of its harmonic spectrum, by frozen waves, found no imaginary mode at its own wavevectors."]}, "run_times": {"this_property": ["Drawing of randomly displaced supercells: 4 s on 4 vCPUs (AMD EPYC).", "r²SCAN single point, 146 runs: from 5 s (78 atoms, 2 k-points) to 47 s (130 atoms, 2 k-points) on 16 vCPUs, summing to 28 min.", "r²SCAN DFPT permittivity and Born charges with their ground state (26 atoms, 32 k-points, further k-points of its own for the field's response): 26 s on 16 vCPUs (AMD EPYC).", "phono3py and FourPhonon, phonon Boltzmann transport with three-phonon scattering and randomly sampled four-phonon processes, after a fit of force constants to given forces (26 atoms, 245 three-phonon q-points): 26 min on 16 vCPUs (AMD EPYC).", "Together these used 14 vCPU-hours."]}}